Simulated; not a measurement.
{"formula": "Sr6Ca12Mg", "space_group": "R-3", "property": "Bader charges", "method": {"name": "r²SCAN, with Bader's analysis of the density", "program": "our DFT code", "known_error": "In our tests on over 100 crystals, our DFT code's and VASP's mean charges of an element differed by 0.01 e in the median, and by about 0.3 e at most, in perchlorates, where our DFT code's match a calculation with all the electrons."}, "notes": ["A Bader charge is not an oxidation state: in a salt it's usually smaller, and in an alloy it also counts how the atoms share the space.", "Our own script averages the atoms' charges, and gives any maximum of the density on a bond between two like atoms of a non-metal or metalloid to those atoms.", "Electrons between the atoms, as in an electride, count as an atom's unless the density has a maximum there."], "caution": "Some of these results are doubtful; see the notes after them.", "values": {"mean_charges_e": {"Sr": 0.77, "Ca": null, "Mg": -3.22}, "mean_basin_volumes_Å3": {"Sr": 34.5, "Ca": 47.8, "Mg": 86.5}, "electrons_outside_the_atoms_per_formula_unit": null}, "structure": {"cell": {"a": 13.771, "c": 16.33}, "sites": [["Sr", "18f", 0.0338, 0.4382, 0.709], ["Ca", "18f", 0.0401, 0.1788, 0.812], ["Ca", "18f", 0.0635, 0.8607, 0.4083], ["Mg", "3a", 0, 0, 0]], "relaxed_in": "r²SCAN", "starting_structure": "a calculated one from the Alexandria database"}, "ground_state": {"method": "r²SCAN", "program": "our DFT code", "energy_above_hull_meV_per_atom": 96, "magnetic_order": "none"}, "notes_on_the_results": {"notes": ["The density has maxima away from the nuclei, whose 1.36 electrons per formula unit belong to no atom.", "Some are so faint that a small change of the density could remove them. Ca has −0.01 e with them and about −0.12 without, so its charge is not settled.", "The basins leave out 3% of the cell, where the density is under 0.001 electrons per bohr³ or belongs to no atom."]}, "run_times": {"this_property": ["Our DFT code, r²SCAN single point with Bader charges (19 atoms, 108 k-points): 34 s on 16 vCPUs (Intel Xeon)."]}}